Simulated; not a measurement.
{"property": "binding energies and charge levels of a defect pair", "host": "zinc-blende InP", "formula": "InP", "space_group": "F-43m", "defect": "O on a site of P next to Se on a site of P", "symbol": "O_P–Se_P", "method": "The defects' values and the gaps are calculated by DFT, and not measured. The main ones are the hybrid HSE06's, with r²SCAN's beside them where those were obtained. The program is the DFT code, a plane-wave PAW code, at 420 eV, with one mean-value k-point in each supercell. In every functional the cell is held at r²SCAN's lattice, and the host's sites and the distances between them are r²SCAN's. At each charge r²SCAN relaxed many starts in the small cell (sites, bonds made or broken, spins and random moves), and the best of those in the main cell. HSE06 then relaxed the best few at the charges that might be stable, with further starts where a carrier might settle on one atom. In the main cell the lowest states' energies add r²SCAN's change from that k-point to a 2×2×2 mesh. Charged cells have Kumagai and Oba's correction (Phys. Rev. B 89, 195205), by our own code, with the static permittivity. Band edges are the perfect crystal's in the same functional, a hybrid's from a coarse mesh plus r²SCAN's change to a fine one, and they aren't shifted to the measured gap. As a check of the size, r²SCAN's lowest structures were relaxed again in the large cell. There is no spin–orbit coupling, dispersion term or vibrational energy. Each run's spin is collinear and fixed. Open shells with no net spin were tried only on dangling bonds in a covalent crystal, or where some moments had turned over by themselves. Holes on separate anions were mostly tried only with parallel spins, so their net spin is undecided.", "known_error": "Against 60 measured levels of pairs, most of them in Si and none a deep one in an oxide, this method's HSE06 missed by 0.09 eV on average and by at most 0.42, so close levels or spins may be in the wrong order, and 14 of the 60 came out metastable or at or beyond a band's edge. Against 18 measured binding energies HSE06 missed by 0.21 eV on average and by at most 0.74, nearly always binding too strongly. Other functionals' values weren't checked against measurements. Levels in wide-gap oxides and nitrides are probably less sure, since they move with the share of exact exchange. The large cell moved about 95% of r²SCAN's levels and bindings by 0.09 eV or less, though it tends to move a layered host's further. Searching 61 defects again, with three times the random moves, found a lower state in HSE06 for 5 of them, by 0.2 to 0.5 eV, and at 7 of 183 stable charges.", "definitions": "The two parts are nearest neighbours of their kinds of site, and an interstitial lies beside its partner or on an atom beside it. A binding energy is the separate parts' energy less the pair's, so it's positive where they attract. At a fixed charge the parts share it in the cheapest way that their counted states allow, which may leave a hole (h⁺) or an electron (e⁻) to the crystal. At a given Fermi level each has its own stable charge, and electrons come and go at that level. A neutral defect is the lowest of its neutral state and its charged ones with their carriers given to the crystal, at the band's edge or self-trapped. Each charge has the lowest sites, shape and spin that were found for it, so a level may join states on unlike sites. Levels are thermodynamic. Stable charges, structures and unlabelled values are HSE06's. A level at or just beyond an edge is of a localised state, and may lie inside the real gap, above all where HSE06's is too narrow. Another functional's values are for the same charges, from its own valence band, and may lie outside its own gap. They're left out where no such state was obtained in it, or its lowest isn't counted. A state isn't counted if a carrier has over 30% of its weight spread on the far half of the atoms, so shallow, hydrogen-like levels are missing, and such a donor or acceptor shows as charged across the gap. Nor is one in which the host breaks down at an extreme charge, by joining its anions with more holes than the parts bring or by further atoms leaving their sites, though most that have a milder charge's shape do count, as do most pairs with v_O at +2. Such states weren't searched in full. A state's energy is its cell's less the perfect cell's, with its electrons exchanged at the valence band's top and no reservoir for its atoms. Its nearest atoms are in Å from its middle. An atom's moment is the spin in its share of the cell, which can be a neighbour's dangling bond's. A small v is a vacancy.", "notes_with_values_in_HSE06_unless_they_name_another_method": ["Some of these results are doubtful; see the notes after them."], "band_gap_eV": {"HSE06": 1.35, "r2SCAN": 1.03}, "binding_energies": {"at_fixed_charge": [{"reaction": "O_P(+1) + Se_P(+1) → O_P–Se_P(+2)", "binding_eV": {"HSE06": -0.18, "r2SCAN": -0.23, "r2SCAN_in_the_large_cell": -0.23}}, {"reaction": "O_P(0) + Se_P(+1) + e⁻ → O_P–Se_P(0)", "binding_eV": {"HSE06": 0.54}}], "by_fermi_level_in_HSE06": [{"fermi_level": "the valence band's top", "reaction": "O_P(+1) + Se_P(+1) → O_P–Se_P(+2)", "binding_eV": {"HSE06": -0.18}}, {"fermi_level": "mid-gap", "reaction": "O_P(+1) + Se_P(+1) → O_P–Se_P(+2)", "binding_eV": {"HSE06": -0.18}}, {"fermi_level": "the conduction band's bottom", "reaction": "O_P(0) + Se_P(+1) + e⁻ → O_P–Se_P(0)", "binding_eV": {"HSE06": 0.54}}], "between_neutral_defects_in_HSE06": {"binding_eV": {"HSE06": 0.54}, "with_their_carriers_in_the_crystal": ["Se_P(+1)"]}, "further_apart_in_r2SCAN": {"charge": 2, "about": "Some pairings beyond nearest neighbours, on the nearest pair's kinds of site, each relaxed once at its spin, with no search. A negative energy means that it's bound more strongly.", "pairings": [{"sites_apart_Å": 5.91, "energy_above_the_nearest_pair_eV": {"r2SCAN": -0.07}}]}}, "stable_charges_in_HSE06": [2, 0], "charge_transition_levels": [{"transition": "(+2/0)", "above_valence_band_eV": {"HSE06": 0.89, "r2SCAN": 0.63, "r2SCAN_in_the_large_cell": 0.63}, "below_conduction_band_in_HSE06_eV": 0.47}], "levels_of_metastable_charges_between": [{"transition": "(+2/+1)", "above_valence_band_eV": {"HSE06": 0.94, "r2SCAN": 0.61}, "below_conduction_band_in_HSE06_eV": 0.41}, {"transition": "(+1/0)", "above_valence_band_eV": {"HSE06": 0.83, "r2SCAN": 0.64}, "below_conduction_band_in_HSE06_eV": 0.52}], "parts_alone": {"O_P": {"stable_charges_in_HSE06": [1, 0], "charge_transition_levels": [{"transition": "(+1/0)", "above_valence_band_eV": {"HSE06": 1.14, "r2SCAN": 0.87, "r2SCAN_in_the_large_cell": 0.86}, "below_conduction_band_in_HSE06_eV": 0.21}], "levels_at_or_just_beyond_an_edge_in_HSE06": [{"transition": "(0/-1)", "above_valence_band_eV": {"HSE06": 1.43, "r2SCAN": 1.14, "r2SCAN_in_the_large_cell": 1.12}, "below_conduction_band_in_HSE06_eV": -0.08}]}, "Se_P": {"stable_charges_in_HSE06": [1], "charge_transition_levels": []}}, "states": [{"method": "HSE06, with r²SCAN's change to the finer mesh in its energy", "charge": 2, "stable_for_fermi_levels_eV": [0.0, 0.89], "net_spin_μB": 0, "structure": "One O lies 0.42 Å from a 4-fold site of P, with 3 In at 2.16 to 2.23 Å. One Se lies on a 4-fold site of P, with 4 In at 2.72 to 2.75 Å. Those two atoms are 3.82 Å apart.", "energy_eV": {"HSE06": -4525.479}, "of_which_Kumagai_Oba_correction_eV": 0.319, "nearest_atoms": ["O -0.11 1.35 -1.35", "Se 0.11 -1.35 1.35", "In 1.48 0.31 -0.31", "In -1.25 0.21 -2.88", "In -1.25 2.88 -0.21", "In -1.46 0.20 2.96", "In -1.46 -2.96 -0.20", "In 1.70 -2.93 2.93", "In 1.86 3.34 -3.34"], "next_state_found": {"method": "HSE06, with r²SCAN's change to the finer mesh in its energy", "higher_by_eV": {"HSE06": 0.06}, "net_spin_μB": 0, "structure": "One O lies on a 4-fold site of P, with 4 In at 2.23 to 2.43 Å. One Se lies on a 4-fold site of P, with 4 In at 2.72 to 2.79 Å. Those two atoms are 4.07 Å apart."}}, {"method": "HSE06, with r²SCAN's change to the finer mesh in its energy", "charge": 1, "stable_for_fermi_levels_eV": null, "net_spin_μB": 1, "structure": "One O lies on a 4-fold site of P, with 4 In at 2.29 to 2.31 Å. One Se lies on a 4-fold site of P, with 4 In at 2.72 to 2.78 Å. Those two atoms are 4.20 Å apart. Its largest moments, in μB, are 0.13 on In and 0.10 on O.", "energy_eV": {"HSE06": -4524.541}, "of_which_Kumagai_Oba_correction_eV": 0.083}, {"method": "HSE06, with r²SCAN's change to the finer mesh in its energy", "charge": 0, "stable_for_fermi_levels_eV": [0.89, 1.35], "net_spin_μB": 0, "structure": "One In lies between the sites, with 1 O at 2.20 Å, 2 P at 2.65 Å and 1 In at 2.87 Å. One Se lies on a 4-fold site of P, with 3 In at 2.66 to 2.67 Å. One O lies 0.85 Å from a 4-fold site of P, with 3 In at 2.12 to 2.20 Å. A 4-fold site of In is empty, 1.15 Å from the In, 2.44 Å from the Se and 2.68 Å from the O.", "energy_eV": {"HSE06": -4523.707}, "of_which_Kumagai_Oba_correction_eV": 0, "nearest_atoms": ["In -0.68 -0.89 -0.68", "Se 1.53 0.53 1.53", "O -0.99 1.26 -0.99", "In 0.07 2.11 -2.62", "In -2.62 2.11 0.07", "P -1.35 -2.28 1.48", "P 1.48 -2.28 -1.35", "In 3.15 2.11 0.12", "In 0.12 2.11 3.15", "In 3.12 -0.91 3.12", "In -2.70 -1.10 -2.70", "P -1.30 3.59 1.65", "P 1.65 3.59 -1.30"], "next_state_found": {"method": "HSE06, with r²SCAN's change to the finer mesh in its energy", "higher_by_eV": {"HSE06": 0.2}, "net_spin_μB": 0, "structure": "One O lies 0.82 Å from a 4-fold site of P, with 3 In at 2.15 to 2.17 Å. One Se lies on a 4-fold site of P, with 4 In at 2.67 to 2.85 Å. Those two atoms are 5.00 Å apart."}}], "search": {"charges_tried": [-2, -1, 0, 1, 2, 3, 4], "r2SCAN_relaxations_in_the_small_cell": 414, "r2SCAN_relaxations_in_the_main_cell": 41, "HSE06_relaxations": 10}, "host_crystal": {"lattice": "relaxed in r²SCAN", "primitive_cell_Å": ["2.9536 -2.9536 0.0000", "-2.9536 0.0000 -2.9536", "2.9536 2.9536 0.0000"], "atoms_Å": ["In 0.0000 0.0000 0.0000", "P 1.4768 -1.4768 -1.4768"], "static_permittivity_in_r2SCAN_xx_yy_zz": [12.7, 12.7, 12.7], "supercells": {"small": {"atoms": 64, "nearest_image_Å": 11.8}, "main": {"atoms": 216, "nearest_image_Å": 17.7, "matrix": [[-3, -6, -3], [-3, 0, 3], [-3, 0, -3]], "k_point": [0.23, -0.23, -0.25]}, "large": {"atoms": 512, "nearest_image_Å": 23.6}}}, "notes_on_the_results": {"notes_with_values_in_HSE06_unless_they_name_another_method": ["O_P–Se_P(0) has more of the host's atoms off their sites than at +2, so its further carriers may be held by the rearranged host as much as by the defect."]}, "run_times": ["search of many r²SCAN relaxations, four at a time, in the small cell, 11 runs (64 atoms): 942 to 2,546 s each on 16 vCPUs (AMD EPYC).", "r²SCAN relaxation, in the main cell, 43 runs: 4 to 15 s each on one H100.", "HSE06 band edges, in the primitive cell (2 atoms): 10 s on 32 vCPUs (AMD EPYC).", "r²SCAN band edges, in the primitive cell, 2 runs (2 atoms): 5 to 24 s each on 32 vCPUs (AMD EPYC).", "HSE06 relaxation, in the main cell, 11 runs: 12 to 45 s each on one H100.", "r²SCAN single point, in the main cell on 2×2×2 k-points, 21 runs: 9 to 16 s each on one H100.", "r²SCAN single point, in the main cell, 6 runs: 5 to 6 s each on one H100.", "r²SCAN relaxation, in the large cell, 3 runs: 12 to 24 s each on one H100."]}